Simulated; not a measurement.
{"material": "amorphous Sb₂₇Ge₂₁As₁₄S₃₈", "family": "infrared chalcogenide glasses", "design": {"base": "S", "second": "As", "second_percent": 14, "third": "Sb", "third_percent": 27, "fourth": "Ge", "fourth_percent": 21}, "nominal_atomic_percent": {"As": 14.0, "Ge": 21.0, "S": 38.0, "Sb": 27.0}, "method": "One cell of this glass, which learned potentials quenched from the melt and DFT then relaxed. One cell's values scatter about the glass's. The melts were cooled under a load, which was chosen to bring six trial glasses near their measured densities. So fast a quench leaves more disorder than a real glass has, and the composition may really crystallise or unmix. VASP then calculated the cells in r²SCAN+rVV10 at one k-point, without spin. A cell counts as relaxed if no force is over 0.15 eV/Å. A learned potential proposes how the ions follow a strain or a field, and directions in which it slides are pinned. That can leave one cell's modulus a fifth too high. The moduli are Voigt's averages, an upper bound. Neighbours are counted within 0.4 Å of the sum of their covalent radii but not across four-membered rings, and their means are over the atoms. The mean bond length averages each kind of bond's median. The formation energy is from the elements' crystals and molecules, whose runs had their own cutoff and k-meshes, with no correction. The electrons' responses are plain r²SCAN's. The spectrum is of independent electrons on a finer mesh, with the empty bands raised by HSE06's shift. Tauc's line is fitted where α is 100,000 to 400,000 per cm. The index is at 1550 nm, from that spectrum alone. The index leaves out the defects' absorption, below the Tauc gap or under 0.25 eV in r²SCAN. A nearly gapless cell's index can be a fifth from the others'.", "check_against_measurements": {"summary": "Against measurements on chalcogenide films and glasses, this method's mean error, and its root-mean-square error in a change, were: density 3% low and 4% (32 cases, and 1 with no value); Young's modulus 14% low and 20% (32 cases); index 7% high and 11% (18 cases); dielectric constant κ 4% high and 24% (8 cases, and 2 with no value); Tauc gap 22% low and 29% (27 cases). Over amorphous materials of all sorts, they were 1% high and 2% for 50 bond lengths, and 1% high and 13% for 53 coordination numbers. Between like materials the Tauc gap did no better than predicting no change. There were too few cases to judge dielectric constant κ. No formation energy or thermal conductivity was compared.", "properties": {"density": {"bar": "met", "least_change_taken_as_resolved": "10%"}, "Young's modulus": {"bar": "missed, with an error in a change of 20%, against a bar of 13% and 44% for predicting no change", "least_change_taken_as_resolved": "22%"}, "refractive index": {"bar": "missed, with an error in a change of 11%, against a bar of 3.5% and 22% for predicting no change", "least_change_taken_as_resolved": "13%"}, "mean bond length": {"bar": "missed, with an error in a change of 2.7% among films, against a bar of 2% and 22% for predicting no change", "least_change_taken_as_resolved": "4%"}, "mean coordination number": {"bar": "missed, with an error in a change of 13% (15% among films), against a bar of 10% and 69% for predicting no change", "least_change_taken_as_resolved": "17%"}}, "failed": {"Tauc gap, between like materials": "an error in a change of 29%, against a bar of 9% and 24% for predicting no change"}}, "atoms_in_the_cell": {"As": 14, "Ge": 22, "S": 39, "Sb": 28}, "density_g_per_cm3": 4.369, "youngs_modulus_gpa": 27.903, "mean_coordination": 2.816, "mean_bond_length_angstrom": 2.486, "formation_energy_ev_per_atom": -0.095, "bulk_modulus_gpa": 19.369, "shear_modulus_gpa": 11.074, "failures": [], "structure_from_the_learned_potential": {"cubic_cell_side_angstrom": 14.055, "positions_angstrom": {"As": [[7.913, 2.886, 2.351], [1.341, 0.151, 9.298], [3.887, 9.208, 8.09], [1.4, 2.619, 9.521], [8.092, 5.966, 11.087], [8.288, 0.476, 7.348], [4.821, 1.376, 6.686], [11.869, 3.043, 6.855], [12.609, 1.232, 8.292], [12.942, 9.621, 11.294], [1.856, 7.804, 13.501], [10.199, 0.961, 4.382], [3.504, 2.438, 10.807], [6.33, 1.257, 8.651]], "Ge": [[1.994, 7.12, 3.094], [2.739, 1.869, 2.085], [10.256, 0.627, 8.83], [5.744, 10.903, 3.533], [2.421, 3.726, 3.803], [12.362, 2.146, 4.616], [3.411, 10.252, 2.969], [8.391, 5.097, 3.7], [9.295, 7.847, 7.468], [7.422, 10.462, 13.801], [6.865, 8.065, 11.218], [9.853, 2.143, 1.031], [8.56, 10.067, 5.077], [0.787, 9.521, 0.799], [2.757, 3.456, 12.938], [12.818, 10.324, 13.637], [0.062, 7.58, 11.878], [7.633, 11.328, 2.051], [10.635, 11.146, 7.626], [10.725, 12.989, 0.65], [13.065, 12.958, 5.198], [9.168, 5.803, 0.209]], "S": [[11.137, 9.172, 0.549], [10.12, 5.838, 7.797], [10.59, 12.567, 9.548], [6.616, 9.086, 4.531], [9.846, 0.714, 13.211], [1.989, 5.212, 2.016], [7.571, 13.562, 1.801], [2.5, 10.569, 4.972], [10.048, 8.437, 5.478], [9.456, 11.08, 3.309], [9.935, 9.157, 9.2], [5.403, 11.446, 13.673], [3.631, 0.011, 3.06], [13.047, 6.0, 8.881], [1.096, 0.842, 0.921], [11.64, 0.939, 1.599], [0.089, 0.762, 4.745], [10.961, 13.427, 5.838], [1.84, 6.922, 5.314], [12.758, 12.516, 13.663], [9.938, 2.281, 10.319], [14.001, 11.851, 6.868], [5.715, 12.361, 5.217], [7.091, 7.474, 7.642], [12.596, 6.167, 12.75], [7.135, 2.886, 12.762], [10.591, 4.644, 4.308], [9.201, 6.761, 2.23], [13.442, 3.504, 3.2], [3.834, 8.121, 2.388], [13.1, 11.494, 3.551], [0.143, 8.344, 2.648], [4.146, 2.53, 0.427], [13.446, 1.295, 12.009], [2.154, 11.205, 1.37], [4.78, 4.047, 3.793], [8.37, 11.264, 6.912], [10.88, 4.101, 0.355], [6.959, 8.264, 13.52]], "Sb": [[7.841, 5.249, 8.549], [1.128, 10.801, 10.454], [5.112, 12.93, 9.27], [9.127, 2.716, 6.185], [4.207, 5.728, 12.865], [12.405, 2.915, 10.415], [5.948, 13.798, 13.985], [0.108, 9.935, 5.179], [7.936, 13.909, 11.857], [3.179, 9.664, 12.162], [10.583, 7.614, 12.736], [9.249, 11.357, 12.121], [5.714, 3.827, 5.998], [1.846, 3.396, 6.951], [5.952, 4.276, 11.079], [1.241, 6.382, 9.803], [7.755, 10.246, 9.892], [2.98, 13.434, 7.306], [4.286, 7.681, 10.415], [3.187, 13.89, 11.258], [0.182, 2.769, 13.808], [5.746, 0.535, 4.201], [4.176, 7.374, 6.117], [6.794, 4.474, 0.514], [1.305, 8.896, 8.335], [11.933, 5.339, 2.442], [13.554, 5.151, 6.65], [3.982, 5.119, 7.908]]}}, "structure_relaxed_by_dft": {"cubic_cell_side_angstrom": 14.055, "positions_angstrom": {"As": [[8.041, 2.903, 2.481], [1.487, 13.651, 9.437], [3.83, 9.479, 8.227], [1.318, 2.287, 9.362], [8.077, 5.891, 11.131], [8.264, 0.528, 7.247], [4.628, 1.475, 6.666], [11.908, 3.023, 6.808], [12.553, 1.169, 8.253], [12.926, 9.626, 11.288], [1.825, 7.751, 13.514], [10.192, 0.989, 4.298], [3.407, 2.433, 10.649], [6.287, 1.344, 8.534]], "Ge": [[1.962, 7.136, 3.116], [2.688, 1.919, 1.987], [10.192, 0.68, 8.809], [5.75, 10.95, 3.506], [2.408, 3.737, 3.742], [12.366, 2.157, 4.549], [3.427, 10.251, 2.904], [8.451, 5.266, 3.721], [9.323, 7.821, 7.527], [7.38, 10.49, 13.818], [6.84, 8.022, 11.323], [9.852, 2.132, 0.979], [8.562, 10.078, 5.105], [0.737, 9.482, 0.785], [2.632, 3.482, 12.766], [12.777, 10.304, 13.639], [0.042, 7.548, 11.824], [7.68, 11.353, 2.055], [10.64, 11.164, 7.673], [10.741, 13.017, 0.68], [13.086, 12.986, 5.149], [9.093, 5.827, 0.213]], "S": [[11.115, 9.125, 0.549], [10.164, 5.824, 7.942], [10.518, 12.612, 9.571], [6.6, 9.132, 4.583], [9.891, 0.709, 13.179], [1.935, 5.259, 1.985], [7.684, 13.602, 1.842], [2.522, 10.553, 4.916], [10.043, 8.426, 5.524], [9.504, 11.03, 3.317], [9.926, 9.183, 9.24], [5.367, 11.525, 13.755], [3.603, 0.068, 2.963], [13.149, 6.144, 8.632], [1.066, 0.863, 0.819], [11.661, 0.969, 1.594], [0.103, 0.786, 4.636], [10.977, 13.462, 5.78], [1.834, 6.94, 5.365], [12.75, 12.503, 13.649], [9.871, 2.376, 10.265], [13.994, 11.877, 6.836], [5.679, 12.417, 5.188], [7.117, 7.457, 7.688], [12.559, 6.105, 12.64], [7.167, 2.865, 12.984], [10.664, 4.831, 4.356], [9.259, 6.871, 2.207], [13.418, 3.542, 3.122], [3.841, 8.092, 2.423], [13.138, 11.503, 3.506], [0.103, 8.35, 2.666], [4.064, 2.592, 0.283], [13.313, 1.271, 11.988], [2.123, 11.177, 1.326], [4.798, 3.906, 3.677], [8.381, 11.312, 6.928], [10.816, 4.132, 0.316], [6.929, 8.284, 13.613]], "Sb": [[7.849, 5.206, 8.583], [1.147, 10.838, 10.638], [5.452, 13.03, 9.565], [9.186, 2.773, 6.125], [4.214, 5.712, 12.882], [12.418, 2.894, 10.33], [6.01, 13.871, 0.006], [0.11, 9.958, 5.153], [7.914, 13.933, 11.837], [3.243, 9.601, 12.284], [10.571, 7.596, 12.707], [9.17, 11.367, 12.067], [5.728, 3.817, 5.939], [1.921, 3.28, 6.944], [6.017, 4.145, 11.213], [1.285, 6.4, 9.727], [7.676, 10.183, 9.907], [3.315, 12.548, 7.651], [4.286, 7.571, 10.567], [3.347, 13.931, 11.382], [0.084, 2.783, 13.746], [5.641, 0.642, 4.225], [4.116, 7.599, 6.186], [6.765, 4.425, 0.763], [1.266, 9.039, 8.437], [11.912, 5.384, 2.366], [13.64, 5.094, 6.483], [3.981, 5.154, 7.832]]}}, "run_times": ["melt and quench on a learned NEP in LAMMPS, and an anneal on PET-MAD-S 1.6, 6 runs (97 to 103 atoms): 849 to 1,610 s each on 4 vCPUs (AMD EPYC, Intel Xeon).", "r²SCAN+rVV10 relaxation in VASP, 6 runs (97 to 103 atoms): 296 to 888 s each on 16 vCPUs (AMD EPYC, Intel Xeon).", "r²SCAN response to a field in VASP, 4 runs (97 to 103 atoms): 1,372 to 4,107 s each on 16 vCPUs (AMD EPYC).", "r²SCAN+rVV10 force constants in VASP, 4 runs (97 to 103 atoms): 427 to 775 s each on 16 vCPUs (AMD EPYC).", "r²SCAN+rVV10 elastic constants in VASP, 6 runs (97 to 103 atoms): 625 to 1,310 s each on 16 vCPUs (AMD EPYC, Intel Xeon).", "HSE06 levels in VASP, 4 runs (97 to 103 atoms): 168 to 222 s each on 16 vCPUs (AMD EPYC, Intel Xeon).", "r²SCAN optical spectrum in VASP, 4 runs (97 to 103 atoms): 378 to 825 s each on 16 vCPUs (AMD EPYC, Intel Xeon)."]}